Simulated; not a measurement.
{"formula": "MnPdPtZn", "space_group": "I-4m2", "property": "magnetocrystalline anisotropy and orbital moments", "method": {"name": "r²SCAN with spin–orbit coupling, in the projected form, by second variation, summed by tetrahedra", "program": "dft", "known_error": "On 20 ferromagnetic metals in our tests, given their measured structures and orders, it had the measured easy direction for 16 and the anisotropy constant within a factor of two for 10, but another order can reverse its sign. r²SCAN has no unique form for spins that can tilt. On 60 random magnets with small cells, in the DFT code but with smearing, older PAW data and coarser k-meshes, the spin–orbit part in its multicollinear form, which we trust less, differed from the projected form's by a median of 21%, and had the other sign for 6. In the projected form, second variation came within 10% of self-consistent runs for 56 of the 58 of those that had both."}, "notes": ["With so heavy an element, second variation can be a third off a self-consistent result.", "The anisotropy is for 0 K, and includes the dipolar energy. We haven't tested the orbital moments against measurements.", "The remaining notes are on the crystal's structure and ground state.", "r²SCAN can give a metal moments that are too large, or that the real one lacks, and can choose the wrong order."], "values": {"anisotropy_constant_MJ_per_m3": 2.54, "anisotropy_energy_meV_per_magnetic_atom": 0.91, "easy_axis": "c", "direction_is_clear_of_the_k_point_error": true, "orbital_moments_μB": {"spins along c": {"Mn": 0.025}, "spins along a": {"Mn": 0.024}}}, "structure": {"cell": {"a": 4.066, "c": 6.959}, "sites": [["Mn", "2a", 0, 0, 0], ["Pd", "2c", 0, 0.5, 0.25], ["Pt", "2d", 0, 0.5, 0.75], ["Zn", "2b", 0, 0, 0.5]], "relaxed_in": "r²SCAN", "starting_structure": "a calculated one from the Open Quantum Materials Database"}, "ground_state": {"method": "r²SCAN", "program": "dft", "energy_above_hull_meV_per_atom": 30, "magnetic_order": "antiferromagnetic"}, "notes_on_the_results": {"notes": ["In the calculated order, spins are parallel out to 4.07 Å, and opposed in all of the Mn–Mn pairs at 4.51 Å and in none at 5.75 Å. The real crystal's pattern can be another.", "Spin–orbit coupling is added to the collinear state by second variation. In r²SCAN the spin moments within atomic spheres are Mn ±4.05 μB.", "The easy axis is c. Spins at right angles to it, along a, cost 0.91 meV per magnetic atom more, so K = 2.54 MJ/m³, to within about 0.05 from the k-points and how they are summed.", "In meV per magnetic atom, the energy along a less that along c is made of +0.98 from spin–orbit coupling in second variation with smearing, +0.00 from removing the smearing and −0.07 from the dipolar fields between the atoms (without a sample's shape). Half the change in each element's spin–orbit energy is Mn −0.20, Pd −0.01, Pt +1.22, Zn −0.01. That splits what two elements cause together equally between them, and would add up to the first part if second order were exact.", "Orbital moments are means over a site's atoms, projected on orthogonalised (Löwdin) atomic orbitals, in second variation, and positive where parallel to the atom's spin.", "The dipolar part is summed over the spin density of the run without spin–orbit coupling. It leaves out each atom's field on itself, taking an atom to be all the points that lie nearest to it.", "In its projected form, r²SCAN sees the spin density only along the direction that is being tested, so a tilt of the spins away from that direction has no exchange field.", "The finest k-mesh has 11,664 points. The directions' energies are summed on it by tetrahedra, which have no smearing but converge more slowly with the k-mesh. The density, the spin and orbital moments and the elements' shares have a Gaussian smearing of 0.1 eV. The PAW data and the cutoff, of 627 eV, are the defaults of the DFT code."]}, "run_times": {"this_property": ["r²SCAN single point (8 atoms, 432 k-points, spin-polarised): 52 s on 4 vCPUs (Intel Xeon).", "NumPy and SciPy, dipolar sum over the spin density: 6 s on 4 vCPUs (Intel Xeon).", "r²SCAN single point with force-theorem magnetic anisotropy, continued from the converged state, 2 runs (8 atoms, 432 k-points, spin-polarised): 11 min (3,456-point k-mesh for the non-self-consistent bands) and 32 min (11,664-point k-mesh for the non-self-consistent bands) on 4 vCPUs (Intel Xeon).", "Together these used 2.9 vCPU-hours."]}}